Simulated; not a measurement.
{"formula": "Ba5Bi5Sb2", "space_group": "C2/m", "property": "electric field gradients and quadrupole couplings", "method": {"name": "r²SCAN+rVV10", "program": "dft", "known_error": "In our tests on 74 crystals, 83 quadrupole couplings of various elements lay typically 10% from the measured ones, and within 25% four times in five, though small ones can be far off."}, "notes": ["The gradients are for atoms at rest. Vzz is the tensor's principal value of largest size. A coupling is the size of eQVzz/h, for the isotope's tabulated quadrupole moment Q (Stone, IAEA, INDC(NDS)-0833, 2021, and for Bi arXiv:2503.19488). A site's number counts its element's sites in the structure's order. The gradients are calculated with harder PAW data than usual, which can change the gradients at elements other than Bi by about a tenth.", "Spin–orbit coupling is left out, which can move the gradients at and beside Bi and Sb. In our tests it moved some heavy elements' by next to nothing, and Bi's in Bi₂Se₃ by over half."], "caution": "Some of these results are doubtful; see the notes after them.", "values": {"sites": {"Ba1": {"Vzz_1e21_V_per_m2": 10.7, "asymmetry": 0.12, "isotope": "137Ba", "quadrupole_coupling_size_MHz": 61.1, "highest_NQR_line_MHz": 30.6}, "Ba2": {"Vzz_1e21_V_per_m2": 3.25, "asymmetry": 0.58, "isotope": "137Ba", "quadrupole_coupling_size_MHz": 18.5, "highest_NQR_line_MHz": 9.78}, "Ba3": {"Vzz_1e21_V_per_m2": 5.41, "asymmetry": 0.24, "isotope": "137Ba", "quadrupole_coupling_size_MHz": 30.9, "highest_NQR_line_MHz": 15.6}, "Bi1": {"Vzz_1e21_V_per_m2": -86.9, "asymmetry": 0.68, "Vzz_axis": "along b", "isotope": "209Bi", "quadrupole_coupling_size_MHz": 886, "highest_NQR_line_MHz": 142}, "Bi2": {"Vzz_1e21_V_per_m2": -75.3, "asymmetry": 0.48, "Vzz_axis": "at 87° to its shortest bond (to Sb)", "isotope": "209Bi", "quadrupole_coupling_size_MHz": 768, "highest_NQR_line_MHz": 126}, "Bi3": {"Vzz_1e21_V_per_m2": 47.2, "asymmetry": 0.85, "Vzz_axis": "at 29° to its shortest bond (to Sb)", "isotope": "209Bi", "quadrupole_coupling_size_MHz": 482, "highest_NQR_line_MHz": 75.4}, "Sb": {"Vzz_1e21_V_per_m2": -44.5, "asymmetry": 0.54, "isotope": "121Sb", "quadrupole_coupling_size_MHz": 584, "highest_NQR_line_MHz": 167}}}, "structure": {"cell": {"a": 18.501, "b": 5.141, "c": 13.473, "beta": 132.25}, "sites": [["Ba", "2a", 0, 0, 0], ["Ba", "4i", 0.1203, 0, 0.4258], ["Ba", "4i", 0.2036, 0, 0.8267], ["Bi", "2d", 0, 0.5, 0.5], ["Bi", "4i", 0.2633, 0, 0.3196], ["Bi", "4i", 0.4355, 0, 0.1833], ["Sb", "4i", 0.3712, 0, 0.7524]], "relaxed_in": "r²SCAN+rVV10", "starting_structure": "a calculated one from the Alexandria database"}, "ground_state": {"method": "r²SCAN+rVV10", "program": "dft", "energy_above_hull_meV_per_atom": 92, "magnetic_order": "none"}, "notes_on_the_results": {"notes": ["By Löwdin's projections, Bi1's p orbital along the axis of Vzz holds 1.39 electrons, and the two across it 0.94 each on average; Bi2's p orbital along the axis of Vzz holds 1.39 electrons, and the two across it 1.03 each on average; Bi3's p orbital along the axis of Vzz holds 1.05 electrons, and the two across it 1.29 each on average. These counts move charge from anions to cations, so they compare only between sites with like neighbours, and to about 0.03 electron. In our tests such counts followed large changes of a gradient, but not always those of about 10%.", "At Ba1, Ba2, Ba3 and Sb, a coarser mesh of k-points may change the gradient by up to a quarter, or by 0.04 × 10²¹ V/m² where it is small.", "Where the asymmetry is near 1, Vzz's sign and axis say little.", "The remaining notes are on the crystal's structure and ground state.", "Spin–orbit coupling takes the ground state's density of states at the Fermi level from 0.28 to 0.36 per eV per atom."]}, "run_times": {"this_property": ["r²SCAN+rVV10 single point with electric field gradients, 2 runs (12 atoms, 800 eV cutoff): 77 s (192 k-points) and 1.9 min (450 k-points) on 16 vCPUs (Intel Xeon).", "r²SCAN+rVV10 single point (12 atoms, 192 k-points): 30 s on 16 vCPUs (Intel Xeon).", "Together these used 59 vCPU-minutes."]}}